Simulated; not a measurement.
{"material": "Au(111) on Ta₂O₅(110) (B-type pentoxide structure)", "family": "metal films on oxides and halides", "design": {"metal": "Au(111)", "substrate": "Ta2O5(110)"}, "interface": "Au(111) on Ta₂O₅(110) (B-type pentoxide structure)", "metal_structure": "fcc", "model": "A clean film on a clean face, at 0 K. It is strained to a common cell with at least six of its atoms to a layer, and never to a smaller one or a multiple of that, even where the two lattices match, so it usually meets the face at many different sites. The work of adhesion is the work to part them, or twice the metal's surface energy if that is less. The contact angle follows from it by the Young–Dupré equation.", "method": "r²SCAN+rVV10 with PAW at 450 eV, in the DFT code. The learned potential PET-MAD searched for the face's reconstruction and the film's placing, and DFT relaxed the lowest that it found, with the ceramic's lower half held and the film's outer layers rigid. There is no dipole correction. Each material's crystal and surface energy, and an insulator's band edges, were calculated once beforehand, and aren't among this design's timed runs.", "check_against_measurements": {"summary": "The work of adhesion was compared with published wetting, mostly read at second hand (Harding 1970, Ogino 1973, Li 1992, Gladkikh 2015, and others). Nearly all is of liquid drops, whose works were divided by 0.78, the median ratio of the liquids' measured tensions to the calculated surface energies. On 46 pairs, changes were 0.73 J/m² off, against 0.84 for predicting none, but changes of substrate alone were no better than predicting none, and Fe, Co and Ni on silica came out about 1 J/m² too low. So the least change is supported only for a change of metal. A single contact angle, fitted to all pairs, does better, at 0.60. Pairs that reacted in the laboratory were left out, though some are allowed here, such as Ti on MgO. The angle was not scored, and the height and the barrier are unchecked. Three pairs that were found later, on Y₂O₃ and BaTiO₃, were missed by 0.4 to 0.6 J/m², and leave those figures nearly as they are. Only 16 of the listed crystals were compared, so the rest are unchecked, as are films of Sb, Bi and compounds.", "properties": {"work of adhesion": {"bar": "missed, with an error in a change of 0.73 J/m² where at most 0.45 was allowed, and 73% of signs right where 80% were needed", "least_change_taken_as_resolved": "0.8 J/m²"}}, "failed": {"a work of adhesion's change between two substrates": "an error in a change of 0.68 J/m², against a bar of 0.45 and 0.60 for predicting no change"}}, "warnings": ["There is no Hubbard U, and no spin unless the metal is a magnet, so electrons that pass to the oxide's cations are poorly described."], "work_of_adhesion_J_per_m2": 0.76, "work_to_part_J_per_m2": 0.76, "work_to_part_before_sides_relax_J_per_m2": 0.92, "work_to_part_by_PET_MAD_J_per_m2": 0.27, "given_back_as_sides_relax_J_per_m2": {"film": 0.01, "ceramic": 0.15}, "contact_angle_degrees": 112, "metal_surface_energy_J_per_m2": 1.22, "ceramic_surface_energy_mean_of_both_faces_J_per_m2": 1.43, "first_layer_above_highest_ceramic_atom_angstrom": 2.33, "first_layer_to_nearest_ceramic_atom": {"Au–O": {"least_angstrom": 2.43, "mean_angstrom": 3.0, "film_atoms": 10, "film_atoms_near_the_least": 2, "near_means_within_angstrom": 0.35}, "Au–Ta": {"least_angstrom": 2.85, "mean_angstrom": 3.51, "film_atoms": 10, "film_atoms_near_the_least": 2, "near_means_within_angstrom": 0.35}}, "in_the_top_angstrom_of_a_cell_of_the_bare_face": "2 O and 1 Ta", "area_angstrom2": 73.3, "film_principal_strains": [0.0692, -0.0578], "angle_as_laid_between_film_shortest_in_plane_bond_and_face_shortest_repeat_degrees": 12.9, "k_mesh": [4, 3, 1], "electron_barrier_with_HSE06_edges_eV": 2.65, "ceramic_HSE06_gap_on_its_mesh_eV": 4.79, "barrier_range_over_the_middle_atoms_eV": 0.7, "barrier_definition": "The bulk's HSE06 conduction edge, lined up on the electrostatic potential at the slab's middle atoms, less the slab's r²SCAN+rVV10 Fermi level. The range is the span of those atoms' line-ups. That span is between single sites of a thin, relaxed slab, and isn't the mean's error. In 173 test designs the innermost atoms alone moved the mean by at most about 0.25 eV.", "bulk_HSE06_and_r2SCAN_edges_seconds_on_16_CPUs": 100, "crystals": ["Ta₂O₅ is indexed in C2/c, with a = 12.782 Å, b = 4.846 Å, c = 5.512 Å, β = 104.2°, as DFT relaxed it. It started from the Crystallography Open Database's entry 1528678, of Nb2O5, which PET-MAD relaxed first."], "structure_relaxed_by_PET_MAD": {"cell_angstrom": [[3.944, 6.652, 0.0], [-7.081, 6.652, 0.0], [0.0, 0.0, 28.992]], "elements": ["O", "O", "Ta", "Ta", "O", "O", "O", "O", "O", "O", "Ta", "Ta", "O", "O", "O", "O", "Ta", "Ta", "O", "O", "O", "O", "O", "O", "Ta", "Ta", "O", "O", "O", "O", "Ta", "Ta", "O", "O", "O", "O", "O", "O", "Ta", "Ta", "O", "O", "O", "O", "Ta", "Ta", "O", "O", "O", "O", "O", "O", "Ta", "Ta", "O", "O", "Au", "Au", "Au", "Au", "Au", "Au", "Au", "Au", "Au", "Au", "Au", "Au", "Au", "Au", "Au", "Au", "Au", "Au", "Au", "Au", "Au", "Au", "Au", "Au", "Au", "Au", "Au", "Au", "Au", "Au", "Au", "Au", "Au", "Au", "Au", "Au", "Au", "Au", "Au", "Au"], "positions_angstrom": [[-0.274, 4.627, 5.5], [-1.843, 11.279, 5.5], [0.214, 2.833, 6.097], [-1.355, 9.485, 6.097], [0.276, 0.993, 5.628], [-1.292, 7.646, 5.628], [-4.356, 7.229, 6.55], [1.156, 7.229, 6.55], [-5.182, 9.727, 6.663], [0.33, 9.727, 6.663], [-0.492, 6.116, 6.748], [-6.004, 6.116, 6.748], [-2.522, 9.365, 7.479], [-0.954, 2.713, 7.479], [-3.576, 12.152, 7.644], [-2.007, 5.5, 7.644], [-4.186, 8.483, 7.968], [1.326, 8.483, 7.968], [0.696, 5.204, 8.106], [-4.816, 5.204, 8.106], [-5.988, 7.617, 8.439], [-0.476, 7.617, 8.439], [-3.198, 7.279, 9.082], [2.314, 7.279, 9.082], [2.202, 5.169, 9.203], [-3.31, 5.169, 9.203], [-4.515, 9.947, 9.241], [-2.947, 3.295, 9.241], [-0.15, 2.978, 10.255], [-1.719, 9.631, 10.258], [0.154, 1.146, 10.23], [-1.421, 7.796, 10.224], [-3.083, 12.266, 10.272], [-1.518, 5.611, 10.267], [1.274, 5.316, 10.93], [-4.229, 5.32, 10.943], [-5.367, 7.766, 11.244], [0.142, 7.757, 11.213], [-0.535, 4.487, 11.463], [-2.097, 11.14, 11.464], [-2.642, 7.452, 11.743], [2.87, 7.466, 11.73], [-3.677, 10.252, 12.164], [-2.119, 3.619, 12.179], [-4.219, 6.862, 12.575], [1.29, 6.858, 12.552], [0.584, 3.302, 12.845], [-0.987, 9.96, 12.851], [-0.355, 5.768, 12.838], [-5.86, 5.771, 12.844], [2.134, 5.459, 13.702], [-3.386, 5.464, 13.783], [-4.874, 10.19, 13.556], [-3.311, 3.534, 13.572], [-4.416, 8.253, 13.891], [1.049, 8.242, 13.841], [-4.346, 10.98, 16.268], [-4.962, 13.67, 16.384], [-7.884, 14.327, 16.339], [-2.715, 15.669, 16.325], [-5.591, 16.355, 16.276], [-1.402, 10.341, 16.282], [-3.306, 18.328, 16.306], [-6.196, 19.007, 16.324], [-2.098, 12.991, 16.349], [0.272, 15.006, 16.356], [-3.072, 9.905, 18.734], [-3.724, 12.551, 18.747], [-6.636, 13.223, 18.737], [-1.431, 14.559, 18.728], [-4.342, 15.23, 18.746], [-7.24, 15.892, 18.736], [-2.048, 17.222, 18.734], [-4.97, 17.885, 18.739], [-0.8, 11.896, 18.718], [-5.61, 20.541, 18.723], [-1.845, 8.795, 21.125], [-2.472, 11.456, 21.125], [-5.385, 12.121, 21.125], [-0.187, 13.452, 21.125], [-3.1, 14.117, 21.125], [-6.013, 14.782, 21.125], [-0.814, 16.112, 21.125], [-3.727, 16.778, 21.125], [-6.64, 17.443, 21.125], [-4.354, 19.438, 21.125], [-4.205, 11.012, 23.492], [-4.832, 13.673, 23.492], [-7.746, 14.338, 23.492], [-2.547, 15.669, 23.492], [-5.46, 16.334, 23.492], [-1.292, 10.347, 23.492], [-3.174, 18.33, 23.492], [-6.087, 18.995, 23.492], [-1.92, 13.008, 23.492], [0.366, 15.004, 23.492]]}, "structure_relaxed_by_DFT": {"cell_angstrom": [[3.944, 6.652, 0.0], [-7.081, 6.652, 0.0], [0.0, 0.0, 28.992]], "elements": ["O", "O", "Ta", "Ta", "O", "O", "O", "O", "O", "O", "Ta", "Ta", "O", "O", "O", "O", "Ta", "Ta", "O", "O", "O", "O", "O", "O", "Ta", "Ta", "O", "O", "O", "O", "Ta", "Ta", "O", "O", "O", "O", "O", "O", "Ta", "Ta", "O", "O", "O", "O", "Ta", "Ta", "O", "O", "O", "O", "O", "O", "Ta", "Ta", "O", "O", "Au", "Au", "Au", "Au", "Au", "Au", "Au", "Au", "Au", "Au", "Au", "Au", "Au", "Au", "Au", "Au", "Au", "Au", "Au", "Au", "Au", "Au", "Au", "Au", "Au", "Au", "Au", "Au", "Au", "Au", "Au", "Au", "Au", "Au", "Au", "Au", "Au", "Au", "Au", "Au"], "positions_angstrom": [[-0.274, 4.627, 5.5], [-1.843, 11.279, 5.5], [0.214, 2.833, 6.097], [-1.355, 9.485, 6.097], [0.276, 0.993, 5.628], [-1.292, 7.646, 5.628], [-4.356, 7.229, 6.55], [1.156, 7.229, 6.55], [-5.182, 9.727, 6.663], [0.33, 9.727, 6.663], [-0.492, 6.116, 6.748], [-6.004, 6.116, 6.748], [-2.522, 9.365, 7.479], [-0.954, 2.713, 7.479], [-3.576, 12.152, 7.644], [-2.007, 5.5, 7.644], [-4.186, 8.483, 7.968], [1.326, 8.483, 7.968], [0.696, 5.204, 8.106], [-4.816, 5.204, 8.106], [-5.988, 7.617, 8.439], [-0.476, 7.617, 8.439], [-3.198, 7.279, 9.082], [2.314, 7.279, 9.082], [2.202, 5.169, 9.203], [-3.31, 5.169, 9.203], [-4.515, 9.947, 9.241], [-2.947, 3.295, 9.241], [-0.142, 2.982, 10.233], [-1.709, 9.639, 10.237], [0.134, 1.147, 10.213], [-1.436, 7.799, 10.208], [-3.08, 12.266, 10.266], [-1.517, 5.612, 10.26], [1.27, 5.319, 10.929], [-4.231, 5.324, 10.945], [-5.39, 7.752, 11.245], [0.119, 7.741, 11.216], [-0.544, 4.483, 11.457], [-2.107, 11.134, 11.462], [-2.661, 7.457, 11.722], [2.85, 7.468, 11.712], [-3.687, 10.254, 12.134], [-2.126, 3.61, 12.143], [-4.232, 6.852, 12.551], [1.281, 6.846, 12.542], [0.551, 3.293, 12.838], [-1.02, 9.944, 12.845], [-0.372, 5.754, 12.847], [-5.873, 5.756, 12.858], [2.114, 5.449, 13.699], [-3.398, 5.443, 13.768], [-4.897, 10.184, 13.52], [-3.329, 3.512, 13.53], [-4.426, 8.256, 13.868], [1.04, 8.237, 13.831], [-4.404, 10.97, 16.216], [-4.988, 13.676, 16.254], [-7.914, 14.314, 16.211], [-2.757, 15.657, 16.172], [-5.638, 16.36, 16.228], [-1.453, 10.324, 16.14], [-3.34, 18.31, 16.172], [-6.232, 19.011, 16.164], [-2.155, 12.972, 16.205], [0.244, 15.008, 16.196], [-3.089, 9.895, 18.552], [-3.74, 12.548, 18.568], [-6.66, 13.213, 18.544], [-1.451, 14.547, 18.527], [-4.355, 15.222, 18.562], [-7.275, 15.88, 18.565], [-2.079, 17.209, 18.565], [-4.99, 17.886, 18.562], [-0.818, 11.889, 18.523], [-5.649, 20.53, 18.531], [-1.828, 8.796, 20.87], [-2.455, 11.457, 20.87], [-5.368, 12.122, 20.87], [-0.169, 13.453, 20.87], [-3.082, 14.118, 20.87], [-5.995, 14.783, 20.87], [-0.797, 16.113, 20.87], [-3.71, 16.779, 20.87], [-6.623, 17.444, 20.87], [-4.337, 19.44, 20.87], [-4.188, 11.013, 23.237], [-4.815, 13.674, 23.237], [-7.728, 14.34, 23.237], [-2.53, 15.67, 23.237], [-5.442, 16.335, 23.237], [-1.275, 10.348, 23.237], [-3.157, 18.331, 23.237], [-6.07, 18.996, 23.237], [-1.902, 13.009, 23.237], [0.383, 15.005, 23.237]]}, "run_times": ["search of a film's placings with PET-MAD (96 atoms): 57 s on 16 vCPUs (Intel Xeon).", "r²SCAN+rVV10 relaxation of a slab, 5 runs (40 to 96 atoms): 101 to 336 s each on 16 vCPUs (AMD EPYC, Intel Xeon).", "r²SCAN+rVV10 levels of a slab (96 atoms): 146 s on 16 vCPUs (Intel Xeon)."]}